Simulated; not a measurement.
{"formula": "YCuGa2Al", "space_group": "I-4m2", "property": "relaxed structure and formation energy", "method": {"name": "r²SCAN", "program": "dft", "known_error": "On alloys and other crystals with few anions or none in our tests, it missed measured formation enthalpies by 0.05 eV per atom and volumes by 1.5% on average. Its competing phases and elements may have used any of our builds. Put on one zero, their energies agreed within 0.13 meV per atom in nine of ten, but about one magnetic run in fifty ended in another state."}, "notes": ["A learned potential took the relaxation's first steps, and DFT finished it. No distortion of lower symmetry was looked for, except any that an order of spins or orbitals brings, so the crystal may be unstable against one.", "The hull is built from a list of measured and predicted phases of these elements, in the same method. Most of those were relaxed by a learned potential and then loosely by DFT, which in a few left the potential's cell as it was.", "In our tests the cohesive energies of 22 transition metals missed by 0.4 eV per atom on average, and a compound carries its elements' errors in proportion.", "The states at the Fermi level are averaged over about 0.1 eV.", "The formation energy is relative to hcp Y (ferromagnetic in r²SCAN, unlike the real metal; the moments lower that metal by about 40 meV per Y atom), fcc Cu, α-Ga and fcc Al.", "Our list of phases has no other structure of this formula, so none was compared."], "values": {"formation_energy_eV_per_atom": -0.548, "energy_above_hull_meV_per_atom": 12, "cohesive_energy_eV_per_atom": 4.01, "band_gap_eV": 0.0, "states_at_fermi_level_per_eV_per_atom": 0.19, "unenhanced_sommerfeld_coefficient_mJ_per_K2_per_mol_of_atoms": 0.44, "density_g_per_cm3": 6.03, "volume_Å3_per_atom": 17.56, "magnetic_order": "none", "dimensions_of_bonding": 3, "is_polar": false, "nearest_neighbours_Å": {"Ga–Ga": 2.43, "Cu–Ga": 2.51, "Ga–Al": 2.51, "Y–Ga": 3.1}, "neighbours": {"Y": "8 Ga at 3.10 Å, 4 Cu at 3.37 Å and 4 Al at 3.37 Å", "Cu": "4 Ga at 2.51 Å, 4 Al at 2.85 Å and 4 Y at 3.37 Å [distorted cuboctahedron]", "Ga": "1 Ga at 2.43 Å, 2 Cu at 2.51 Å, 2 Al at 2.51 Å and 4 Y at 3.10 Å", "Al": "4 Ga at 2.51 Å, 4 Cu at 2.85 Å and 4 Y at 3.37 Å [distorted cuboctahedron]"}, "lowest_mixture_of_other_formulas": [{"formula": "YGa2", "space_group": "P6/mmm", "share_of_atoms": 0.436, "formation_energy_eV_per_atom": -0.773, "structure_is_from": "the Materials Project"}, {"formula": "YCu6Al5", "space_group": "Fddd", "share_of_atoms": 0.218, "formation_energy_eV_per_atom": -0.411, "structure_is_by_analogy": true}, {"formula": "YCuGa3", "space_group": "I4mm", "share_of_atoms": 0.182, "formation_energy_eV_per_atom": -0.542, "structure_is_by_analogy": true}, {"formula": "CuAl2", "space_group": "Fm-3m", "share_of_atoms": 0.164, "formation_energy_eV_per_atom": -0.211, "structure_is_from": "the Materials Project"}], "energy_above_that_mixture_meV_per_atom": 12}, "structure": {"cell": {"a": 4.031, "c": 10.81}, "sites": [["Y", "2a", 0, 0, 0], ["Cu", "2c", 0, 0.5, 0.25], ["Ga", "4e", 0, 0, 0.3877], ["Al", "2d", 0, 0.5, 0.75]], "relaxed_in": "r²SCAN", "before_relaxation": {"source": "a calculated one from the Alexandria database", "space_group": "I-4m2", "cell": {"a": 4.061, "c": 10.912}, "sites": [["Y", "2a", 0, 0, 0], ["Cu", "2c", 0, 0.5, 0.25], ["Ga", "4e", 0, 0, 0.3879], ["Al", "2d", 0, 0.5, 0.75]]}}, "notes_on_the_results": {"notes": ["No lower state came from starting with parallel spins."]}, "run_times": {"relaxation_and_ground_state": ["The learned potential PET-MAD, first guess at the structure, which DFT may not use (5 atoms): 12 s on 4 vCPUs (AMD EPYC).", "r²SCAN single point, 5 runs (5 atoms): from 5 s (128 k-points, spin-polarised) to 12 s (972 k-points) on 4 vCPUs (AMD EPYC), summing to 47 s.", "r²SCAN relaxation, 2 runs (5 atoms): 15 s (512 k-points, 5 steps) and 19 s (972 k-points, 4 steps) on 4 vCPUs (AMD EPYC).", "r²SCAN single point with band energies (5 atoms, 512 k-points, bands at 210 k-points): 19 s on 4 vCPUs (AMD EPYC).", "Together these used 7.5 vCPU-minutes."]}}